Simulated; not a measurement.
{"formula": "AgBr2Cl", "space_group": "Cm", "property": "electric field gradients and quadrupole couplings", "method": {"name": "r²SCAN+rVV10", "program": "dft", "known_error": "In our tests on 74 crystals, 83 quadrupole couplings of various elements lay typically 10% from the measured ones, and within 25% four times in five, though small ones can be far off."}, "notes": ["The gradients are for atoms at rest. Vzz is the tensor's principal value of largest size. A coupling is the size of eQVzz/h, for the isotope's tabulated quadrupole moment Q (Stone, IAEA, INDC(NDS)-0833, 2021). A site's number counts its element's sites in the structure's order."], "caution": "The crystal's structure or ground state is in some doubt; see the notes after the results.", "structure": {"cell": {"a": 7.114, "b": 3.987, "c": 7.461, "beta": 91.89}, "sites": [["Ag", "2a", 0, 0, 0], ["Br", "2a", 0.334, 0, 0.2246], ["Br", "2a", 0.4964, 0, 0.5201], ["Cl", "2a", 0.6651, 0, 0.8336]], "relaxed_in": "r²SCAN+rVV10", "starting_structure": "a calculated one from the Alexandria database"}, "values": {"sites": {"Ag": {"Vzz_1e21_V_per_m2": 5.99, "asymmetry": 0.22}, "Br1": {"Vzz_1e21_V_per_m2": 62.5, "asymmetry": 0.02, "isotope": "79Br", "quadrupole_coupling_size_MHz": 467, "highest_NQR_line_MHz": 233}, "Br2": {"Vzz_1e21_V_per_m2": 117, "asymmetry": 0.01, "isotope": "79Br", "quadrupole_coupling_size_MHz": 876, "highest_NQR_line_MHz": 438}, "Cl": {"Vzz_1e21_V_per_m2": 12.1, "asymmetry": 0.15, "Vzz_axis": "towards a neighbouring Br", "isotope": "35Cl", "quadrupole_coupling_size_MHz": 24.0, "highest_NQR_line_MHz": 12.0}}}, "ground_state": {"method": "r²SCAN+rVV10", "program": "dft", "energy_above_hull_meV_per_atom": 39, "magnetic_order": "none"}, "notes_on_the_results": {"notes": ["By Löwdin's projections, Cl's p orbital along the axis of Vzz holds 1.67 electrons, and the two across it 1.89 each on average. These counts move charge from anions to cations, so they compare only between sites with like neighbours, and to about 0.03 electron. In our tests such counts followed large changes of a gradient, but not always those of about 10%.", "The remaining notes are on the crystal's structure and ground state.", "At its size, the gap in r²SCAN+rVV10 is typically 20 to 40% too narrow, by our tests, and can be under half the real one."]}, "run_times": {"this_property": ["r²SCAN+rVV10 single point with electric field gradients (4 atoms, 360 k-points): 8 s on 4 vCPUs (AMD EPYC).", "r²SCAN+rVV10 single point (4 atoms, 360 k-points): 25 s on 4 vCPUs (Intel Xeon).", "Together these used 2.2 vCPU-minutes."]}}